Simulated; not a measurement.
{"formula": "K2Hg(CN)4", "space_group": "Fd-3m", "property": "relaxed structure and ground state", "method": {"name": "vdW-DF2", "program": "VASP 6.6.1", "in_general": "The crystal is relaxed with density functional theory in VASP, a plane-wave PAW code, using vdW-DF2, a nonlocal van der Waals functional, with spin. DFT starts from a learned potential's guess (PET-MAD or PET-OMat) where that lies near the starting structure, and from the starting structure too where the guess goes far. A few collinear magnetic orders are tried wherever a moment survives, and the relaxation keeps the starting symmetry unless such an order lowers it. All this is at 0 K, for perfectly ordered crystals, without zero-point energy, spin–orbit coupling or a Hubbard U. VASP gives the energies, forces and stresses, and our own optimiser moves the atoms and the cell, with the stress corrected for the finite cutoff."}, "values": {"volume_Å3_per_atom": 24.96, "density_g_per_cm3": 2.32, "formation_energy_eV_per_atom": -0.098, "band_gap_eV": 5.57, "least_direct_gap_eV": 5.68, "magnetic_order": "none"}, "structure": {"origin_choice": 2, "cell": {"a": 12.999}, "sites": [["K", "16c", 0, 0, 0], ["Hg", "8b", 0.375, 0.375, 0.375], ["C", "32e", 0.2745, 0.2745, 0.2745], ["N", "32e", 0.2226, 0.2226, 0.2226]], "relaxed_in": "vdW-DF2", "starting_structure": "a calculated one from the Materials Project", "before_relaxation": {"space_group": "Fd-3m", "origin_choice": 2, "cell": {"a": 13.026}, "sites": [["K", "16c", 0, 0, 0], ["Hg", "8b", 0.375, 0.375, 0.375], ["C", "32e", 0.2771, 0.2771, 0.2771], ["N", "32e", 0.2251, 0.2251, 0.2251]]}}, "notes_on_the_results": {"notes": ["Relaxed K₂Hg(CN)₄: space group Fd-3m, 22 atoms in the primitive cell, 24.96 Å³ per atom, 2.32 g/cm³", "Neighbours: K has 6 N at 2.94 Å [KN₆ octahedron, angles 75 to 105°]. Hg has 4 C at 2.26 Å [HgC₄ tetrahedron]. C has 1 N at 1.17 Å and 1 Hg at 2.26 Å (N–C–Hg 180°). N has 1 C at 1.17 Å and 3 K at 2.94 Å.", "Formation energy: −0.098 eV per atom, from bcc K (space group Im-3m), fcc Hg (space group Fm-3m, not its usual form), graphite (space group P6_3/mmc) and N₂ molecules.", "Magnetism: no moments survive from a start with parallel spins.", "Band gap (vdW-DF2): 5.57 eV, indirect, from X to Γ. The least direct gap is 5.68 eV, at Γ."]}, "run_times": {"this_calculation": ["The learned potential PET-MAD, first guess at the structure, which DFT may not use (22 atoms): 12 s on 4 vCPUs (Intel Xeon).", "VASP, vdW-DF2 single point, 2 runs (22 atoms): 75 s (2×2×2 k-mesh, spin-polarised, light settings) and 1.8 min (4×4×4 k-mesh) on 32 vCPUs (AMD EPYC).", "The learned potential PET-OMat, finite-difference Hessian to precondition DFT's relaxation (22 atoms): 11 s on 4 vCPUs (Intel Xeon).", "VASP, vdW-DF2 relaxation (22 atoms, 2×2×2 k-mesh, 4 steps): 3.4 min on 32 vCPUs (AMD EPYC).", "VASP, vdW-DF2 single point with band energies (22 atoms, 16 k-points, bands at 45 k-points): 4.9 min on 32 vCPUs (AMD EPYC).", "Together these used 6.0 vCPU-hours."]}}